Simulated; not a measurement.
{"formula": "CoCl2", "space_group": "R-3m", "property": "the electronic and static permittivities, Born charges and optical vibrations at Γ", "method": {"name": "the dielectric response, starting from the crystal as relaxed in r²SCANh", "program": "our DFT code", "run_in": "r²SCAN+rVV10, with HSE06's ε∞", "as_run": ["A magnet's response isn't set up here in r²SCANh, so the crystal was relaxed again in r²SCAN+rVV10. Its cell is then 6.5% smaller, and its gap on the k-mesh is 1.52 eV."], "in_general": "Perturbation theory gives the electronic permittivity and, except in most magnets, the Born charges. Where it can't take the ground state's functional, another stands in. Harmonic vibrations give the ions' part. Against measurements, r²SCAN's electronic permittivity was typically 5% off (HSE06's 2%), at worst 31% high or 66% low, and the top frequency 3%. Across 120 crystals, r²SCAN's static permittivity was typically 4% off below 20, and 21% above. Our DFT code gives the electrons' response and force constants. A repeat uses VASP. Our own scripts take slopes where runs give only forces or Berry phases, impose symmetry and sum rules, find the modes, and apply Gonze and Lee's formulas.", "caveats": ["Our DFT code calculated the vibrations at Γ and the Born charges in r²SCAN+rVV10, from the forces and the Berry phases with atoms moved, for the relaxed crystal, in its magnetic order. Perturbation theory here doesn't take that functional with spin, so the electronic permittivity is HSE06's, on the same structure. In our tests HSE06's electronic permittivity was 5% below the measured one in MnO, and 7 to 25% below PBEsol+U's in four oxides."]}, "notes": ["Our DFT code calculated the vibrations at Γ and the Born charges in r²SCAN+rVV10, from the forces and the Berry phases with atoms moved, for the relaxed crystal, in its magnetic order. Perturbation theory here doesn't take that functional with spin, so the electronic permittivity is HSE06's, on the same structure. In our tests HSE06's electronic permittivity was 5% below the measured one in MnO, and 7 to 25% below PBEsol+U's in four oxides."], "values": {"electronic_permittivity": "3.44 (in HSE06, on the structure from r²SCAN+rVV10)", "static_permittivity": 5.4, "refractive_index": "1.856 (in HSE06, on the structure from r²SCAN+rVV10)", "birefringence": "0.196 (in HSE06, on the structure from r²SCAN+rVV10)", "lowest_optical_vibration_at_Γ_in_cm⁻¹": "166 (in r²SCAN+rVV10)", "highest_vibration_at_Γ_without_the_longitudinal_shift_in_cm⁻¹": "259 (in r²SCAN+rVV10)", "highest_vibration_at_Γ_with_the_longitudinal_shift_in_cm⁻¹": 291}, "structure": {"cell": {"a": 3.56, "c": 17.953}, "sites": [["Co", "3a", 0, 0, 0], ["Cl", "6c", 0, 0, 0.2598]], "relaxed_in": "r²SCANh", "starting_structure": "a measured one from the Crystallography Open Database"}, "notes_on_the_results": {"notes": ["A magnet's response isn't set up here in r²SCANh, so the crystal was relaxed again in r²SCAN+rVV10. Its cell is then 6.5% smaller, and its gap on the k-mesh is 1.52 eV.", "Electronic permittivity ε∞, with the ions held: 3.68 in the plane of a and b and 2.97 along c, with a mean of 3.44. Well below the gap and above the vibrations, the mean gives a refractive index of 1.856, and the birefringence is 0.196, with the lower index for a field along c.", "Born charges in e, as means over directions: Co +1.94 (principal values +1.26, +2.28 and +2.28), Cl −0.97 (principal values −1.14, −1.14 and −0.63).", "Static permittivity, with the ions free and the cell held: 6.27 in the plane of a and b and 3.64 along c, with a mean of 5.40. Of the 1.95 that the ions add to the mean, 1.73 comes from the vibration at 223 cm⁻¹ (kinetic energy 55% Co and 45% Cl) and 0.22 from that at 243 cm⁻¹ (55% Co and 45% Cl). The polar vibrations' mean frequency, weighted by what each adds and taken over inverse squares, is 225 cm⁻¹.", "Optical vibrations at Γ, without the longitudinal shift, in cm⁻¹: 166 (×2), 223* (×2), 243*, 259. Those marked * are infrared-active. The lowest one's kinetic energy is 100% Cl, and the highest one's 100% Cl. With the field that a long polar wave brings, the highest frequency in any direction is 291 cm⁻¹, and that vibration's kinetic energy is 55% Co and 45% Cl.", "For comparison, the crystal was relaxed again and calculated wholly in PBEsol, with a U of 3.32 eV on Co, without dispersion forces. Its volume there is 8.0% larger. That gives a mean electronic permittivity of 3.62 and a static one of 5.38, with the lowest vibration at 163 cm⁻¹."]}, "run_times": {"this_calculation": ["Our DFT code, r²SCAN+rVV10 single point (6 atoms, 100 k-points, spin-polarised): 50 s on 4 vCPUs (Intel Xeon).", "Our DFT code, r²SCAN+rVV10 relaxation (6 atoms, 100 k-points, spin-polarised, 9 steps): 2.5 min on 4 vCPUs (Intel Xeon).", "Our DFT code, r²SCAN+rVV10 relaxation (6 atoms, 432 k-points, spin-polarised, 2 steps): 31 s on 16 vCPUs (AMD EPYC).", "Our DFT code, r²SCAN+rVV10 single point with band energies (6 atoms, 432 k-points, bands at 60 k-points, spin-polarised): 8 s on 16 vCPUs (Intel Xeon).", "Our DFT code, r²SCAN+rVV10 single point with band energies (6 atoms, 432 k-points, bands at 21 k-points, spin-polarised): 61 s on 4 vCPUs (Intel Xeon).", "Our DFT code, r²SCAN+rVV10 finite-difference Γ-point phonons with their ground state (6 atoms, 128 k-points, spin-polarised): 81 s on 16 vCPUs (AMD EPYC).", "Our DFT code, r²SCAN+rVV10 single point with Berry-phase polarisation (6 atoms, 8×8×8 k-mesh, spin-polarised): 1.9 min on 4 vCPUs (Intel Xeon).", "Our DFT code, r²SCAN+rVV10 single point with Berry-phase polarisation, 3 runs (6 atoms, 8×8×8 k-mesh, spin-polarised): 36 to 59 s each on 16 vCPUs, summing to 2.5 min.", "Our DFT code, HSE06 single point (6 atoms, 49 k-points, spin-polarised): 41 s on 16 vCPUs (Intel Xeon).", "Our DFT code, HSE06 DFPT permittivity and Born charges with their ground state (6 atoms, 49 k-points, 64-point k-mesh for the field's response in a reduced basis, 280-point k-mesh for the sum of the electric susceptibility, 4×4×4 k-mesh for the exact exchange in that response, spin-polarised): 60 min on 32 vCPUs (AMD EPYC).", "Our DFT code, PBEsol+U single point, 4 runs (6 atoms, spin-polarised): from 4 s (49 k-points, light settings) to 18 s (100 k-points) on 4 vCPUs (Intel Xeon), summing to 41 s.", "Our DFT code, PBEsol+U search for the lowest filling of the orbitals, 2 runs (6 atoms, 16 k-points, spin-polarised, light settings): 3 to 20 s each on 4 vCPUs (Intel Xeon).", "Our DFT code, PBEsol+U relaxation, 3 runs (6 atoms, spin-polarised): from 22 s (100 k-points, 2 steps) to 97 s (100 k-points, 12 steps) on 4 vCPUs (Intel Xeon), summing to 2.7 min.", "Our DFT code, PBEsol+U single point with band energies, 2 runs (6 atoms, 289 k-points, spin-polarised): 24 s (bands at 21 k-points) and 36 s (bands at 60 k-points) on 4 vCPUs (Intel Xeon).", "Our DFT code, PBEsol+U DFPT Γ-point phonons, permittivity and Born charges with their ground state (6 atoms, 128 k-points, 128-point k-mesh for the field's response in a reduced basis, 576-point k-mesh for the sum of the electric susceptibility, spin-polarised): 2.5 min on 16 vCPUs (Intel Xeon).", "Together these used 35 vCPU-hours."]}}